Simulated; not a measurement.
{"material": "amorphous SiO₂/largely crystalline HfO₂ with an oxide layer of 50% Ca and 50% Pb", "family": "dipole layers between amorphous silica and largely crystalline hafnia", "design": {"dopant": "Ca", "codopant": "Pb", "share": 50}, "added_cations_1e14_per_cm2": {"Ca": 3.63, "Pb": 3.63}, "method": "Learned potentials made this structure. NEP89 quenched the two films, and PET-MAD relaxed them, and then, with every mass set to 25 u, melted the middle of the stack at 5000 K, held it at 3200 K for 4.5 ps, cooled it to 1400 K in 9 ps and then to 100 K, and relaxed it. r²SCAN at 500 eV (PAW, Γ point, dipole correction) then relaxed it for up to 12 steps, towards 0.12 eV/Å. Atoms tagged 0 stayed where the potentials put them, and those tagged 2 moved as one body. The undoped stacks' and crystalline oxides' values were calculated beforehand in the DFT code, with the same PAW files. A threshold shift is the vacuum step of a blank, which is the same stack with a layer of HfO₂, less this stack's.", "check_against_measurements": "This method missed its check: for six elements, differences between mean shifts were 0.32 V off, where 0.25 was allowed and predicting no change gives 0.44. That supports a large change's direction, and not its size. The other quantities are unchecked. No measured shift was compared for Ca. No measured shift was compared for Pb.", "limits": "There is no silicon channel, gate metal or fixed charge, and the layer was put at the interface by hand. The potentials have no explicit long-range electrostatics. PET-MAD's energies favour large dipoles more than r²SCAN's do, so it probably exaggerates differences between layers. The slab's free faces can set its gap. The melt's height is fixed by an assumed volume for each oxide, which the added thickness mostly repeats.", "note": "This is one small glass. Its step scatters from glass to glass by 0.6 to 1.2 V, depending on the layer, so only the mean of many is a prediction. A state's shares are as the DFT code divides it among the atoms, and another division would give other shares.", "zero_of_the_shifts": "The blank only adds HfO₂ to HfO₂, which should shift nothing, yet its vacuum step lies 0.26 ± 0.05 V from that of the stack with no layer, for an unknown cause. So the zero of these shifts is unsure by about that much, and those from the blank were mostly more negative than the measured ones.", "threshold_shift_of_all_cells_V": {"mean": -0.841, "standard_error": 0.073, "cells": 128, "mean_from_the_stack_with_no_layer": -0.576}, "r2SCAN": {"vacuum_step_hafnia_less_silica_eV": -1.083, "slab_gap_eV": 4.13, "highest_filled_state_shares": {"Si": 0.03, "O": 0.83, "Hf": 0.0, "Ca": 0.01, "Pb": 0.14}, "lowest_empty_state_shares": {"Si": 0.01, "O": 0.4, "Hf": 0.26, "Ca": 0.01, "Pb": 0.32}, "threshold_shift_V": -0.397, "largest_force_left_eV_per_angstrom": 0.059, "dopants": {"Ca": {"effective_coordination_number": 4.7, "oxygen_bond_angstrom": 2.316, "share_of_its_oxygens_on_Si": 0.82, "share_of_its_oxygens_on_Hf": 0.29}, "Pb": {"effective_coordination_number": 3.39, "oxygen_bond_angstrom": 2.371, "share_of_its_oxygens_on_Si": 0.77, "share_of_its_oxygens_on_Hf": 0.23}}, "Si_O_Si_bridges": 39, "oxygens_on_one_Si": 18, "O_O_bonds": 0}, "structure_from_the_learned_potentials": {"cell_angstrom": [10.5, 10.5, 29.0], "elements": "Si O Si O O O O O O Si O O Si O O O Si O O O Si O O O Si O O O O O Si O Si Si Si Si Si Si O O O O O Si Si O O O Si O O Si O Si Si O O Si O Si O O O O Si O O O O O Si O O Hf O O O O O O O O Hf Hf O Hf O O Hf O O O O O O O O O Hf Hf Hf Hf Hf Hf Hf O Hf O O O O O Hf Hf Hf Hf O O O Hf O O O Hf O O O Hf O O O O O Hf Hf O O O O Hf O Hf O O Ca Pb O Ca O Ca O Pb Ca O Pb O O Pb O O", "tags": "0010100110000100011111110000010100001110001101101101011001100100011011102112212211121121212121122212121112211112112122112222112222121221121212211111111111111111", "positions_angstrom": [[4.132, 8.754, 5.861], [2.688, 8.373, 5.159], [1.249, 1.426, 14.908], [7.721, 10.191, 6.222], [4.426, 7.332, 15.313], [3.812, 10.216, 6.468], [1.936, 1.716, 5.979], [2.785, 1.124, 11.065], [6.122, 8.086, 11.492], [5.612, 3.394, 6.573], [0.353, 2.418, 8.069], [10.269, 0.332, 6.575], [8.254, 7.881, 8.396], [9.395, 2.77, 10.256], [8.756, 3.938, 7.831], [3.432, 5.638, 8.279], [9.342, 2.672, 8.662], [2.629, 4.497, 14.968], [8.766, 8.57, 12.305], [5.906, 2.765, 15.123], [7.682, 7.746, 11.5], [7.206, 1.952, 13.113], [2.142, 3.292, 12.568], [3.333, 7.852, 9.968], [0.407, 1.832, 6.531], [3.043, 1.366, 8.248], [9.001, 9.326, 8.379], [4.945, 4.82, 6.149], [0.233, 7.231, 5.48], [1.56, 8.105, 12.36], [9.237, 6.753, 5.919], [3.946, 3.212, 10.032], [8.638, 3.799, 6.204], [2.546, 6.866, 8.904], [3.883, 5.871, 6.724], [1.753, 7.31, 6.006], [2.38, 7.26, 11.299], [5.867, 2.774, 13.516], [5.206, 1.216, 9.682], [9.83, 2.774, 5.703], [2.514, 5.866, 5.829], [5.71, 3.415, 8.177], [6.506, 8.194, 16.471], [9.635, 10.411, 16.418], [7.04, 8.724, 6.003], [6.855, 6.461, 14.486], [1.858, 8.429, 15.725], [8.46, 1.379, 8.184], [5.536, 2.876, 9.673], [4.502, 2.102, 12.892], [4.424, 7.41, 6.749], [1.513, 4.063, 13.898], [5.634, 8.903, 5.198], [5.909, 6.882, 15.739], [2.943, 1.888, 12.515], [9.16, 6.843, 7.542], [8.917, 5.226, 5.491], [3.594, 1.615, 9.745], [8.112, 7.405, 9.907], [3.354, 1.25, 6.68], [6.888, 8.104, 7.524], [1.506, 6.396, 10.111], [7.098, 3.296, 5.907], [4.581, 2.198, 6.168], [8.854, 0.055, 7.334], [0.013, 0.348, 15.01], [0.747, 5.371, 13.392], [1.863, 7.658, 7.626], [6.722, 3.192, 10.635], [0.178, 0.087, 17.715], [7.258, 5.329, 13.408], [8.114, 7.74, 5.256], [9.204, 1.505, 23.787], [6.858, 1.466, 18.514], [2.765, 5.002, 20.18], [6.395, 1.502, 23.837], [9.205, 5.007, 23.784], [8.126, 8.446, 20.213], [1.465, 3.254, 22.025], [3.96, 8.503, 23.788], [5.285, 8.253, 19.429], [7.827, 6.712, 18.316], [1.013, 8.299, 17.516], [10.499, 10.252, 23.414], [5.619, 3.124, 18.098], [4.263, 3.227, 19.698], [3.955, 1.51, 23.783], [9.704, 8.786, 16.358], [7.832, 1.504, 22.314], [5.593, 10.356, 18.064], [3.996, 6.753, 21.828], [5.935, 4.396, 13.081], [9.211, 8.506, 23.787], [7.684, 6.122, 12.02], [2.625, 6.762, 18.146], [3.952, 5.007, 23.788], [6.394, 5.003, 23.838], [3.99, 3.261, 21.828], [6.84, 4.881, 18.421], [5.249, 6.754, 23.414], [6.924, 8.616, 18.349], [2.584, 5.005, 22.312], [9.491, 3.225, 19.685], [9.37, 6.749, 19.658], [3.883, 6.82, 19.735], [6.715, 3.254, 22.024], [0.002, 6.754, 23.409], [0.17, 1.456, 19.855], [8.112, 10.226, 18.462], [5.383, 1.473, 19.958], [8.102, 1.586, 20.165], [9.241, 3.253, 21.83], [1.466, 5.004, 18.545], [1.638, 1.572, 18.307], [7.832, 5.004, 22.313], [4.134, 10.188, 19.609], [9.244, 10.252, 21.83], [1.145, 5.005, 23.835], [0.122, 6.475, 17.877], [9.585, 10.225, 19.779], [1.145, 1.503, 23.841], [6.401, 8.506, 23.839], [6.718, 10.253, 22.022], [5.244, 3.254, 23.412], [0.403, 3.275, 18.119], [5.25, 5.157, 19.625], [6.72, 6.755, 22.027], [5.252, 10.252, 23.412], [1.468, 10.254, 22.025], [3.995, 10.251, 21.831], [0.086, 8.508, 19.456], [9.245, 6.756, 21.827], [0.522, 2.855, 14.528], [2.587, 8.505, 22.314], [2.581, 1.505, 22.314], [2.87, 1.502, 20.018], [8.071, 4.942, 20.154], [1.471, 6.756, 22.02], [0.081, 5.026, 19.988], [10.495, 3.253, 23.414], [2.743, 10.094, 18.124], [7.837, 8.504, 22.315], [1.152, 8.503, 23.837], [2.919, 8.538, 20.273], [10.397, 8.72, 13.743], [9.827, 4.894, 11.581], [5.85, 5.571, 16.744], [4.304, 3.751, 16.245], [2.093, 1.547, 16.259], [8.398, 2.61, 14.974], [3.449, 6.361, 12.112], [5.243, 6.151, 10.796], [2.616, 6.728, 14.211], [2.218, 0.948, 13.666], [7.755, 1.209, 11.098], [8.555, 4.462, 13.721], [8.117, 3.259, 18.147], [3.882, 9.558, 15.917], [8.39, 0.903, 16.365], [2.927, 3.386, 18.163]]}, "structure_after_r2SCAN": {"cell_angstrom": [10.5, 10.5, 29.0], "elements": "Si O Si O O O O O O Si O O Si O O O Si O O O Si O O O Si O O O O O Si O Si Si Si Si Si Si O O O O O Si Si O O O Si O O Si O Si Si O O Si O Si O O O O Si O O O O O Si O O Hf O O O O O O O O Hf Hf O Hf O O Hf O O O O O O O O O Hf Hf Hf Hf Hf Hf Hf O Hf O O O O O Hf Hf Hf Hf O O O Hf O O O Hf O O O Hf O O O O O Hf Hf O O O O Hf O Hf O O Ca Pb O Ca O Ca O Pb Ca O Pb O O Pb O O", "tags": "0010100110000100011111110000010100001110001101101101011001100100011011102112212211121121212121122212121112211112112122112222112222121221121212211111111111111111", "positions_angstrom": [[4.132, 8.754, 5.861], [2.688, 8.373, 5.159], [1.364, 0.994, 14.808], [7.721, 10.191, 6.222], [4.618, 6.895, 15.107], [3.812, 10.216, 6.468], [1.936, 1.716, 5.979], [2.887, 0.884, 10.982], [6.151, 7.861, 11.582], [5.612, 3.394, 6.573], [0.353, 2.418, 8.069], [10.269, 0.332, 6.575], [8.254, 7.881, 8.396], [9.468, 2.701, 10.254], [8.756, 3.938, 7.831], [3.432, 5.638, 8.279], [9.342, 2.672, 8.662], [2.686, 4.11, 14.996], [8.823, 8.196, 12.378], [6.084, 2.408, 15.037], [7.705, 7.492, 11.521], [7.302, 1.553, 13.008], [2.254, 2.966, 12.579], [3.35, 7.799, 9.998], [0.407, 1.832, 6.531], [3.043, 1.366, 8.248], [9.001, 9.326, 8.379], [4.945, 4.82, 6.149], [0.233, 7.231, 5.48], [1.64, 7.828, 12.432], [9.237, 6.753, 5.919], [4.078, 3.045, 10.106], [8.638, 3.799, 6.204], [2.546, 6.866, 8.904], [3.883, 5.871, 6.724], [1.753, 7.31, 6.006], [2.437, 7.088, 11.292], [5.987, 2.394, 13.434], [5.276, 1.068, 9.516], [9.83, 2.774, 5.703], [2.514, 5.866, 5.829], [5.71, 3.415, 8.177], [6.673, 7.749, 16.318], [9.758, 9.974, 16.307], [7.04, 8.724, 6.003], [7.071, 5.981, 14.396], [2.028, 7.997, 15.613], [8.46, 1.379, 8.184], [5.634, 2.715, 9.617], [4.607, 1.727, 12.854], [4.424, 7.41, 6.749], [1.58, 3.685, 13.91], [5.634, 8.903, 5.198], [6.076, 6.436, 15.594], [3.049, 1.562, 12.467], [9.16, 6.843, 7.542], [8.917, 5.226, 5.491], [3.682, 1.486, 9.714], [8.094, 7.373, 9.892], [3.354, 1.25, 6.68], [6.888, 8.104, 7.524], [1.518, 6.329, 10.078], [7.098, 3.296, 5.907], [4.581, 2.198, 6.168], [8.854, 0.055, 7.334], [0.155, -0.099, 14.908], [0.823, 5.006, 13.433], [1.863, 7.658, 7.626], [6.87, 2.942, 10.537], [0.315, -0.337, 17.584], [7.355, 4.923, 13.213], [8.114, 7.74, 5.256], [9.379, 1.026, 23.616], [7.012, 0.996, 18.336], [2.923, 4.534, 20.006], [6.57, 1.023, 23.666], [9.38, 4.528, 23.614], [8.291, 7.983, 20.039], [1.64, 2.774, 21.855], [4.135, 8.024, 23.617], [5.448, 7.771, 19.253], [8.002, 6.241, 18.156], [1.227, 7.869, 17.412], [10.674, 9.772, 23.243], [5.778, 2.664, 17.949], [4.432, 2.748, 19.539], [4.13, 1.03, 23.612], [9.854, 8.348, 16.244], [8.007, 1.025, 22.143], [5.748, 9.881, 17.902], [4.171, 6.273, 21.657], [6.017, 4.001, 12.972], [9.386, 8.026, 23.617], [7.679, 5.813, 11.858], [2.806, 6.298, 17.976], [4.127, 4.528, 23.618], [6.569, 4.524, 23.668], [4.165, 2.781, 21.657], [7.001, 4.42, 18.268], [5.424, 6.274, 23.243], [7.095, 8.146, 18.193], [2.759, 4.526, 22.141], [9.65, 2.764, 19.51], [9.552, 6.289, 19.482], [4.057, 6.339, 19.569], [6.89, 2.775, 21.854], [0.177, 6.275, 23.239], [0.342, 1.006, 19.72], [8.281, 9.758, 18.274], [5.555, 0.996, 19.794], [8.271, 1.11, 19.983], [9.416, 2.773, 21.66], [1.624, 4.541, 18.371], [1.798, 1.116, 18.17], [8.007, 4.525, 22.143], [4.292, 9.7, 19.443], [9.419, 9.773, 21.659], [1.32, 4.525, 23.664], [0.299, 6.039, 17.736], [9.739, 9.782, 19.615], [1.32, 1.024, 23.67], [6.576, 8.026, 23.669], [6.893, 9.774, 21.851], [5.42, 2.775, 23.241], [0.558, 2.81, 17.954], [5.419, 4.682, 19.479], [6.895, 6.276, 21.856], [5.427, 9.773, 23.241], [1.643, 9.775, 21.855], [4.17, 9.771, 21.66], [0.25, 8.065, 19.319], [9.42, 6.276, 21.657], [0.612, 2.437, 14.495], [2.762, 8.026, 22.143], [2.756, 1.025, 22.144], [3.046, 1.015, 19.855], [8.236, 4.462, 19.985], [1.646, 6.276, 21.849], [0.245, 4.559, 19.815], [10.67, 2.773, 23.243], [2.877, 9.596, 17.974], [8.012, 8.025, 22.144], [1.327, 8.023, 23.666], [3.085, 8.054, 20.102], [10.447, 8.216, 13.832], [9.966, 4.707, 11.506], [5.972, 5.152, 16.626], [4.441, 3.351, 16.14], [2.249, 1.083, 16.132], [8.52, 2.246, 14.875], [3.51, 6.105, 11.989], [5.288, 6.03, 10.651], [2.744, 6.314, 14.133], [2.317, 0.569, 13.55], [7.896, 0.979, 10.977], [8.667, 4.04, 13.427], [8.28, 2.805, 17.958], [4.067, 9.115, 15.734], [8.522, 0.479, 16.204], [3.086, 2.91, 18.02]]}, "run_times": ["melt and quench of 2 cells with the learned potential PET-MAD, 64 runs (160 atoms): 2,418 to 5,605 s each on 4 vCPUs (AMD EPYC, Intel Xeon).", "r²SCAN relaxation, 128 runs (160 atoms): 101 to 1,026 s each on 16 vCPUs (AMD EPYC, Intel Xeon).", "HSE06 single point, 4 runs (160 atoms): 413 to 654 s each on 16 vCPUs (AMD EPYC)."]}